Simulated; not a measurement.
{"material": "amorphous Si₇₈H₁₆N₆ at 2.285 g/cm³", "family": "covalent amorphous films", "design": {"base": "Si", "second": "N", "second_percent": 6, "third": "H", "third_percent": 16, "fourth": null, "fourth_percent": 0, "packing": 99}, "nominal_atomic_percent": {"H": 16.0, "N": 6.0, "Si": 78.0}, "method": "One cell of this glass, which learned potentials quenched from the melt and DFT then relaxed. One cell's values scatter about the glass's. Springs hindered gas molecules from forming while it was hot, and where there is Si they also hinder any O from bonding to C or H. The density is an input. So fast a quench leaves far more dangling bonds than a real film has, and the composition may really crystallise or unmix. VASP then calculated the cells in r²SCAN+rVV10 at one k-point, without spin. A learned potential proposes how the ions follow a strain or a field, and directions in which it slides are pinned. That can leave one cell's modulus a fifth too high. The moduli are Voigt's averages, an upper bound. Neighbours are counted within 0.4 Å of the sum of their covalent radii but not across four-membered rings, and their means are over the atoms other than hydrogen. The mean bond length averages each kind of bond's median, and leaves out bonds to hydrogen. The formation energy is from the elements' crystals and molecules, with no correction. The electrons' responses are plain r²SCAN's. The spectrum is of independent electrons on a finer mesh, with the empty bands raised by HSE06's shift. The index is at 633 nm, from ε∞ in a finite field, with that spectrum's dispersion.", "check_against_measurements": {"summary": "Against measurements on deposited films, at their measured densities, this method's mean error, and its root-mean-square error in a change, were: Young's modulus 15% high and 31% (9 cases, and 4 with no value); index 31% high and 76% (10 cases, and 7 with no value); dielectric constant κ 4% low and 23% (13 cases, and 1 with no value). Over amorphous materials of all sorts, they were 1% high and 2% for 50 bond lengths, and 1% high and 13% for 53 coordination numbers. The index did no better than predicting no change. No formation energy or thermal conductivity was compared.", "properties": {"Young's modulus": {"bar": "missed, with an error in a change of 31%, against a bar of 22% and 143% for predicting no change", "least_change_taken_as_resolved": "37%"}, "dielectric constant κ": {"bar": "missed, with an error in a change of 23%, against a bar of 15% and 40% for predicting no change", "least_change_taken_as_resolved": "27%"}, "mean bond length": {"bar": "missed, with an error in a change of 2.7% among films, against a bar of 2% and 22% for predicting no change", "least_change_taken_as_resolved": "4%"}, "mean coordination number": {"bar": "missed, with an error in a change of 13% (15% among films), against a bar of 10% and 69% for predicting no change", "least_change_taken_as_resolved": "17%"}}, "failed": {"refractive index": "an error in a change of 76%, against a bar of 3.5% and 18% for predicting no change"}}, "atoms_in_the_cell": {"H": 19, "N": 7, "Si": 90}, "density_g_per_cm3": 2.285, "youngs_modulus_gpa": 118.226, "mean_coordination": 3.918, "mean_bond_length_angstrom": 2.291, "formation_energy_ev_per_atom": 0.115, "pressure_gpa": -0.072, "bulk_modulus_gpa": 76.129, "shear_modulus_gpa": 47.627, "hse06_gap_between_levels_at_gamma_ev": 0.401, "failures": ["It gave no response to a field. Its gap in r²SCAN is under 0.25 eV, which is too narrow for a finite field."], "structure_from_the_learned_potential": {"cubic_cell_side_angstrom": 12.433, "positions_angstrom": {"H": [[5.623, 0.911, 0.144], [0.572, 7.287, 1.385], [12.194, 6.001, 0.027], [6.787, 4.171, 10.517], [3.229, 9.041, 3.381], [0.425, 9.767, 11.083], [10.715, 0.158, 11.896], [7.323, 4.684, 2.816], [3.486, 3.941, 0.196], [8.977, 7.88, 11.591], [4.643, 2.794, 2.069], [2.691, 8.175, 1.374], [4.375, 10.186, 10.876], [11.174, 7.538, 1.523], [3.181, 1.985, 0.388], [8.943, 12.215, 0.913], [0.618, 2.488, 4.708], [5.26, 3.221, 12.064], [11.942, 8.271, 5.026]], "N": [[4.82, 8.837, 8.784], [2.387, 6.732, 8.217], [3.97, 9.377, 6.143], [6.581, 6.691, 9.286], [2.386, 7.172, 5.468], [6.728, 9.038, 6.61], [4.907, 6.585, 6.988]], "Si": [[7.387, 10.042, 10.567], [10.399, 11.729, 9.244], [2.835, 3.824, 6.672], [0.231, 0.595, 7.215], [1.498, 9.857, 9.613], [6.702, 11.949, 9.168], [4.729, 9.002, 3.203], [9.592, 8.109, 8.705], [7.74, 12.11, 7.041], [2.599, 6.666, 11.593], [0.879, 1.472, 2.218], [1.476, 8.113, 2.225], [11.713, 5.725, 9.628], [9.577, 5.058, 10.41], [10.431, 12.159, 0.863], [10.142, 6.478, 1.628], [3.99, 1.898, 9.74], [11.337, 7.007, 5.567], [1.986, 0.205, 5.686], [1.321, 8.146, 8.077], [4.652, 10.631, 4.977], [12.259, 5.292, 4.336], [7.053, 10.524, 0.417], [5.773, 3.106, 8.64], [3.095, 6.186, 6.714], [9.469, 3.041, 7.27], [1.744, 6.555, 3.955], [3.269, 0.933, 11.772], [0.34, 11.883, 9.285], [8.593, 7.429, 3.043], [11.542, 11.407, 5.925], [8.27, 2.466, 0.332], [5.142, 8.519, 7.114], [2.512, 4.917, 0.74], [0.671, 3.606, 5.691], [2.281, 8.86, 6.01], [4.796, 2.429, 6.572], [9.728, 9.757, 10.342], [12.244, 2.588, 11.482], [8.216, 5.305, 6.649], [2.482, 3.547, 8.989], [8.184, 11.127, 3.769], [11.538, 9.074, 11.757], [0.468, 10.185, 2.552], [8.456, 8.745, 6.795], [9.088, 7.089, 5.313], [5.322, 5.65, 8.651], [9.404, 2.864, 2.442], [6.84, 10.539, 5.622], [8.756, 1.409, 5.804], [1.036, 10.561, 4.861], [9.68, 10.784, 7.174], [0.537, 3.563, 1.078], [11.139, 4.522, 2.365], [9.417, 1.613, 9.222], [6.944, 0.499, 0.716], [10.985, 1.108, 2.636], [11.785, 2.793, 7.421], [3.605, 11.577, 0.928], [6.876, 6.063, 2.449], [2.643, 1.373, 3.769], [3.106, 5.755, 9.51], [7.625, 2.359, 4.035], [10.863, 9.96, 1.4], [0.243, 3.622, 9.425], [4.314, 12.26, 3.103], [6.565, 3.916, 11.975], [3.366, 5.369, 2.878], [7.21, 1.659, 9.898], [0.187, 6.975, 11.416], [4.78, 7.683, 11.977], [6.528, 6.147, 0.208], [5.938, 8.186, 9.989], [4.177, 0.137, 6.425], [1.276, 11.862, 1.047], [5.997, 5.789, 5.678], [5.123, 6.739, 3.677], [4.41, 12.227, 8.676], [9.935, 2.808, 11.141], [6.661, 0.417, 3.048], [11.603, 7.239, 7.861], [8.225, 6.213, 8.847], [0.952, 0.499, 11.336], [8.61, 9.587, 2.056], [3.819, 10.136, 9.493], [4.038, 3.219, 3.37], [4.928, 9.614, 0.927], [5.78, 3.56, 4.852], [10.072, 12.416, 4.469], [8.827, 6.479, 12.115]]}}, "structure_relaxed_by_dft": {"cubic_cell_side_angstrom": 12.433, "positions_angstrom": {"H": [[5.622, 0.941, 0.202], [0.509, 7.262, 1.437], [12.203, 6.018, 0.029], [6.755, 4.251, 10.498], [3.204, 8.971, 3.326], [0.486, 9.746, 11.028], [10.631, 0.17, 11.877], [7.395, 4.7, 2.822], [3.487, 3.921, 0.125], [8.922, 7.888, 11.642], [4.645, 2.766, 2.062], [2.622, 8.168, 1.278], [4.315, 10.133, 10.923], [11.132, 7.563, 1.387], [3.179, 1.992, 0.468], [8.937, 12.189, 0.995], [0.638, 2.51, 4.69], [5.213, 3.197, 12.056], [11.954, 8.294, 5.019]], "N": [[4.821, 8.838, 8.796], [2.402, 6.737, 8.216], [3.98, 9.362, 6.143], [6.603, 6.695, 9.282], [2.404, 7.159, 5.469], [6.736, 9.045, 6.618], [4.927, 6.556, 7.01]], "Si": [[7.41, 10.07, 10.544], [10.393, 11.783, 9.217], [2.835, 3.821, 6.663], [0.212, 0.622, 7.192], [1.461, 9.897, 9.557], [6.701, 11.984, 9.144], [4.72, 8.968, 3.216], [9.613, 8.098, 8.713], [7.699, 12.119, 7.005], [2.633, 6.674, 11.605], [0.867, 1.477, 2.234], [1.47, 8.087, 2.22], [11.748, 5.714, 9.611], [9.613, 5.063, 10.416], [10.423, 12.182, 0.857], [10.138, 6.48, 1.608], [3.954, 1.88, 9.754], [11.344, 7.023, 5.549], [1.999, 0.218, 5.708], [1.312, 8.133, 8.069], [4.669, 10.624, 4.934], [12.267, 5.302, 4.343], [7.065, 10.548, 0.399], [5.752, 3.069, 8.642], [3.109, 6.174, 6.719], [9.456, 3.025, 7.271], [1.76, 6.541, 3.951], [3.269, 0.97, 11.818], [0.324, 11.948, 9.281], [8.605, 7.463, 3.027], [11.521, 11.398, 5.944], [8.267, 2.488, 0.337], [5.154, 8.525, 7.124], [2.551, 4.904, 0.727], [0.676, 3.616, 5.694], [2.301, 8.855, 6.01], [4.785, 2.404, 6.58], [9.76, 9.785, 10.313], [12.24, 2.582, 11.508], [8.229, 5.338, 6.645], [2.481, 3.55, 8.984], [8.199, 11.117, 3.763], [11.536, 9.066, 11.744], [0.494, 10.174, 2.578], [8.468, 8.752, 6.81], [9.096, 7.135, 5.295], [5.341, 5.627, 8.675], [9.403, 2.91, 2.436], [6.827, 10.541, 5.591], [8.751, 1.393, 5.794], [1.024, 10.567, 4.892], [9.645, 10.801, 7.177], [0.563, 3.576, 1.081], [11.165, 4.544, 2.368], [9.344, 1.633, 9.263], [6.964, 0.521, 0.714], [10.974, 1.136, 2.627], [11.774, 2.818, 7.422], [3.63, 11.582, 0.918], [6.905, 6.058, 2.451], [2.645, 1.352, 3.769], [3.118, 5.762, 9.523], [7.641, 2.357, 4.028], [10.9, 9.989, 1.39], [0.248, 3.604, 9.438], [4.338, 12.243, 3.106], [6.535, 3.853, 11.93], [3.368, 5.336, 2.882], [7.143, 1.675, 10.03], [0.216, 6.967, 11.4], [4.815, 7.691, 11.987], [6.487, 6.086, 0.223], [5.962, 8.191, 9.99], [4.178, 0.106, 6.45], [1.295, 11.852, 1.07], [5.973, 5.749, 5.676], [5.13, 6.698, 3.672], [4.392, 12.209, 8.706], [9.938, 2.828, 11.157], [6.682, 0.416, 3.041], [11.605, 7.222, 7.844], [8.254, 6.216, 8.867], [0.949, 0.494, 11.367], [8.626, 9.606, 2.016], [3.816, 10.118, 9.52], [4.039, 3.19, 3.369], [4.947, 9.612, 0.949], [5.782, 3.514, 4.857], [10.085, 12.415, 4.452], [8.78, 6.469, 12.111]]}}, "run_times": ["melt and quenches on learned NEPs in LAMMPS, and an anneal on PET-MAD-S 1.6, 6 runs (110 to 117 atoms): 2,307 to 2,559 s each on 4 vCPUs (Intel Xeon).", "r²SCAN+rVV10 relaxation in VASP, 6 runs (110 to 117 atoms): 421 to 1,848 s each on 16 vCPUs (AMD EPYC).", "r²SCAN response to a field in VASP, 2 runs (110 to 117 atoms): 1,218 to 2,820 s each on 16 vCPUs (AMD EPYC, Intel Xeon).", "r²SCAN+rVV10 force constants in VASP, 2 runs (110 to 117 atoms): 552 to 840 s each on 16 vCPUs (AMD EPYC, Intel Xeon).", "r²SCAN+rVV10 elastic constants in VASP, 6 runs (110 to 117 atoms): 909 to 1,994 s each on 16 vCPUs (AMD EPYC, Intel Xeon).", "HSE06 levels in VASP, 4 runs (110 to 117 atoms): 107 to 155 s each on 16 vCPUs (AMD EPYC, Intel Xeon).", "r²SCAN optical spectrum in VASP, 4 runs (110 to 117 atoms): 605 to 855 s each on 16 vCPUs (AMD EPYC).", "r²SCAN response to a field in VASP, with no result, 2 runs: 103 to 109 s each on 16 vCPUs (AMD EPYC)."]}